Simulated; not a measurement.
{"formula": "MgGeP2", "space_group": "I-42d", "property": "spin–orbit splittings at the band edges", "method": {"name": "r²SCAN with spin–orbit coupling", "program": "dft", "known_error": "In our tests on 11 semiconductors with no atom heavier than tellurium, r²SCAN's split-off energies were typically 5% under the measured ones (in Carrier and Wei, arXiv:cond-mat/0403409), while its gaps are usually too narrow, and its spin splittings have had only one test against measurement (Sakano et al., arXiv:1205.3005)."}, "notes": ["The bands, and so the gap, were made self-consistent with spin–orbit coupling, with no atom moved.", "The remaining notes are on the crystal's structure and ground state.", "The gap in r²SCAN is typically 20 to 30% too narrow, by our tests."], "values": {"r²SCAN_gap_without_the_coupling_eV": 1.73, "r²SCAN_gap_with_the_coupling_eV": 1.73, "valence_top_at": "Γ", "conduction_bottom_at": "Γ", "valence_spin_splitting_meV": 0, "valence_spin_splitting_coefficient_α_eV_Å": "under 0.05", "conduction_spin_splitting_meV": 0, "conduction_spin_splitting_coefficient_α_eV_Å": 0.05}, "measured": ["Measured on MgGeP2 (sphalerite, F-43m): band gap 2.0 eV."], "structure": {"cell": {"a": 5.766, "c": 10.611}, "sites": [["Mg", "4a", 0, 0, 0], ["Ge", "4b", 0, 0, 0.5], ["P", "8d", 0.2805, 0.25, 0.125]], "relaxed_in": "r²SCAN", "starting_structure": "a calculated one from the Materials Project"}, "ground_state": {"method": "r²SCAN", "program": "dft", "energy_above_hull_meV_per_atom": 4, "magnetic_order": "none"}, "notes_on_the_results": {"notes": ["Without the coupling, the valence edge at Γ has three levels within 225 meV. With it, the second pair of levels there lies 207 meV lower than the first, and the third 255 meV lower. The closest fit to one threefold level has a split-off energy of 67 meV. That doesn't count as a value, since unrelated levels can fit an energy so far under their spread by chance.", "Without the coupling, the conduction edge isn't a threefold level that lies clear of the other bands, so it gets no split-off energy.", "Spins at the valence edge: the band's two branches lie within 1 meV of each other. Near Γ they have no splitting that is linear in k, or one with a coefficient under 0.05 eV Å.", "Spins at the conduction edge: the band's two branches lie within 1 meV of each other. Near Γ they part by 2αk, with a linear coefficient α of 0.05 eV Å across [0 0 1] and next to nothing along it. The spins turn the opposite way to k as k goes round the point, in Dresselhaus's pattern. Their component along any one axis makes up at most 50% of their squared length, with each direction of k weighted by its splitting squared."]}, "run_times": {"this_property": ["r²SCAN+SOC single point with band energies (8 atoms, 75 k-points, with a search for the band edges): 58 s on 16 vCPUs (Intel Xeon)."]}}